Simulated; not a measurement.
{"material": "amorphous Ga₈₃Si₉In₈ oxide", "family": "amorphous oxide semiconductors", "design": {"base": "Ga", "second": "In", "second_percent": 8, "third": "Si", "third_percent": 9, "fourth": null, "fourth_percent": 0}, "nominal_atomic_percent": {"Ga": 32.61, "In": 3.14, "O": 60.71, "Si": 3.54}, "method": "One cell of this glass, which learned potentials quenched from the melt and DFT then relaxed. One cell's values scatter about the glass's. Springs kept the hot anions from pairing. So fast a quench leaves more disorder than a real glass has, and the composition may really crystallise or unmix. VASP then calculated the cells in r²SCAN+rVV10 at one k-point, without spin. A cell counts as relaxed if no force is over 0.15 eV/Å. A learned potential proposes how the ions follow a strain or a field, and directions in which it slides are pinned. That can leave one cell's modulus a fifth too high. The moduli are Voigt's averages, an upper bound. Neighbours are counted within 1.32 times the cation's usual distance to its three nearest anions, and their means are over the cations. The mean bond length averages each kind of bond's median. The formation energy is from the elements' crystals and molecules, whose runs had their own cutoff and k-meshes, with no correction. The electrons' responses are plain r²SCAN's. The spectrum is of independent electrons on a finer mesh, with the empty bands raised by HSE06's shift. Tauc's line is fitted where α is 30,000 to 200,000 per cm, and no gap is given where it ends well below the cells' lowest transitions. The index is at 633 nm, from ε∞ in a finite field, with that spectrum's dispersion.", "check_against_measurements": {"summary": "Against measurements on dense films and bulk glasses of oxides and oxynitrides, this method's mean error, and its root-mean-square error in a change, were: density 1% low and 5% (45 cases); Young's modulus 18% low and 21% (29 cases); index 1% high and 3% (34 cases); dielectric constant κ 3% low and 37% (76 cases); Tauc gap 13% low and 23% (31 cases, and 1 with no value). Over amorphous materials of all sorts, they were 1% high and 2% for 50 bond lengths, and 1% high and 13% for 53 coordination numbers. No formation energy or thermal conductivity was compared.", "properties": {"density": {"bar": "met", "least_change_taken_as_resolved": "12%"}, "Young's modulus": {"bar": "missed, with an error in a change of 21% (23% among films), against a bar of 11% and 64% for predicting no change", "least_change_taken_as_resolved": "26%"}, "refractive index": {"bar": "missed, with an error in a change of 4.1% among films, against a bar of 3.5% and 19% for predicting no change", "least_change_taken_as_resolved": "7%"}, "dielectric constant κ": {"bar": "missed, with an error in a change of 37% (45% among films), against a bar of 15% and 90% for predicting no change", "least_change_taken_as_resolved": "57%"}, "mean bond length": {"bar": "missed, with an error in a change of 2.7% among films, against a bar of 2% and 22% for predicting no change", "least_change_taken_as_resolved": "4%"}, "mean coordination number": {"bar": "missed, with an error in a change of 13% (15% among films), against a bar of 10% and 69% for predicting no change", "least_change_taken_as_resolved": "17%"}}}, "atoms_in_the_cell": {"Ga": 33, "In": 3, "O": 62, "Si": 4}, "density_g_per_cm3": 5.079, "youngs_modulus_gpa": 114.638, "mean_coordination": 4.625, "mean_bond_length_angstrom": 1.895, "formation_energy_ev_per_atom": -2.101, "static_dielectric_constant": 9.702, "refractive_index": 1.857, "bulk_modulus_gpa": 87.926, "shear_modulus_gpa": 44.686, "electronic_dielectric_constant": 3.357, "hse06_gap_between_levels_at_gamma_ev": 3.645, "failures": [], "structure_from_the_learned_potential": {"cubic_cell_side_angstrom": 10.732, "positions_angstrom": {"Ga": [[8.127, 8.396, 8.549], [1.448, 1.81, 1.635], [4.01, 7.422, 7.974], [10.598, 1.897, 6.692], [6.703, 10.45, 0.201], [7.121, 0.683, 4.316], [3.757, 10.085, 8.402], [4.78, 7.885, 0.477], [0.922, 8.652, 8.865], [7.66, 3.287, 7.291], [3.666, 4.12, 7.894], [9.409, 3.083, 4.515], [4.366, 1.461, 6.085], [1.12, 0.947, 9.584], [9.473, 5.963, 5.669], [8.634, 0.572, 8.624], [9.327, 5.878, 2.67], [0.646, 3.8, 9.596], [9.314, 5.655, 8.962], [6.451, 6.53, 3.85], [5.549, 1.998, 9.192], [5.992, 9.217, 5.994], [0.851, 8.0, 3.871], [6.438, 5.598, 9.433], [1.433, 5.812, 7.337], [6.15, 3.462, 4.266], [6.306, 5.693, 6.549], [4.473, 0.717, 3.065], [2.074, 10.592, 4.27], [0.926, 6.532, 0.77], [5.519, 5.078, 1.44], [3.263, 5.883, 5.102], [4.118, 8.227, 3.351]], "In": [[9.58, 9.346, 5.9], [2.179, 3.111, 4.767], [7.475, 9.067, 2.674]], "O": [[7.511, 10.002, 9.263], [7.67, 6.213, 5.447], [3.393, 4.611, 3.743], [7.334, 1.922, 8.455], [0.675, 2.233, 8.255], [6.497, 4.736, 3.036], [5.168, 6.171, 10.659], [0.802, 9.579, 5.063], [10.242, 5.81, 7.361], [6.007, 0.366, 5.802], [10.149, 7.505, 4.981], [1.861, 0.1, 0.455], [5.98, 8.448, 4.264], [2.447, 5.758, 1.333], [6.284, 8.838, 0.893], [4.133, 8.595, 9.505], [5.13, 6.121, 5.15], [5.055, 6.879, 2.405], [1.436, 2.507, 10.631], [2.6, 1.09, 5.563], [4.408, 1.027, 8.011], [8.37, 10.407, 1.17], [9.385, 3.82, 9.681], [3.832, 9.937, 4.008], [7.037, 4.453, 0.168], [9.249, 3.213, 6.427], [3.444, 8.772, 1.47], [7.623, 8.75, 6.796], [7.925, 7.04, 2.75], [2.003, 4.527, 8.588], [2.648, 7.417, 4.208], [9.475, 0.466, 7.005], [5.471, 0.973, 10.652], [8.406, 10.109, 4.267], [0.244, 2.151, 4.88], [8.095, 6.904, 9.604], [9.942, 0.667, 10.037], [9.358, 4.507, 1.491], [1.601, 3.47, 2.504], [1.562, 5.11, 5.614], [9.962, 8.735, 8.187], [4.181, 3.82, 1.443], [7.769, 2.394, 4.089], [6.342, 3.804, 6.094], [2.663, 1.107, 2.844], [5.145, 3.78, 8.91], [6.204, 0.246, 2.727], [1.197, 8.317, 0.05], [1.238, 9.371, 2.584], [1.866, 10.27, 8.57], [0.206, 5.721, 10.033], [7.638, 4.95, 8.067], [9.676, 4.843, 4.184], [10.456, 1.251, 1.942], [3.688, 3.203, 6.353], [5.775, 6.694, 8.022], [4.895, 2.13, 4.24], [8.302, 2.181, 0.679], [4.385, 8.996, 6.947], [0.091, 6.909, 2.373], [1.979, 7.484, 7.982], [3.541, 5.84, 7.083]], "Si": [[1.94, 9.366, 1.136], [8.503, 3.761, 0.38], [9.34, 0.934, 0.87], [2.878, 4.454, 2.178]]}}, "structure_relaxed_by_dft": {"cubic_cell_side_angstrom": 10.703, "positions_angstrom": {"Ga": [[8.057, 8.374, 8.558], [1.444, 1.825, 1.637], [3.991, 7.416, 7.958], [10.591, 1.878, 6.654], [6.664, 10.446, 0.251], [7.105, 0.67, 4.287], [3.748, 10.076, 8.382], [4.761, 7.85, 0.488], [0.901, 8.643, 8.85], [7.662, 3.274, 7.258], [3.661, 4.116, 7.875], [9.412, 3.04, 4.449], [4.366, 1.462, 6.074], [1.131, 0.968, 9.559], [9.465, 5.9, 5.65], [8.61, 0.566, 8.61], [9.319, 5.841, 2.649], [0.634, 3.804, 9.564], [9.274, 5.652, 8.949], [6.444, 6.5, 3.821], [5.545, 2.015, 9.19], [5.97, 9.189, 5.974], [0.846, 7.977, 3.877], [6.404, 5.572, 9.399], [1.429, 5.799, 7.314], [6.138, 3.452, 4.25], [6.295, 5.681, 6.53], [4.46, 0.721, 3.033], [2.058, 10.566, 4.286], [0.936, 6.536, 0.763], [5.493, 5.038, 1.415], [3.256, 5.859, 5.086], [4.116, 8.206, 3.348]], "In": [[9.543, 9.298, 5.905], [2.191, 3.088, 4.732], [7.49, 9.019, 2.657]], "O": [[7.456, 9.994, 9.26], [7.661, 6.17, 5.408], [3.407, 4.592, 3.718], [7.322, 1.93, 8.45], [0.672, 2.246, 8.229], [6.487, 4.712, 3.002], [5.114, 6.137, 10.609], [0.794, 9.543, 5.092], [10.217, 5.784, 7.349], [6.002, 0.37, 5.789], [10.111, 7.466, 4.972], [1.871, 0.129, 0.474], [5.974, 8.428, 4.234], [2.469, 5.776, 1.323], [6.269, 8.803, 0.901], [4.124, 8.586, 9.49], [5.123, 6.108, 5.127], [5.036, 6.844, 2.384], [1.44, 2.529, 10.608], [2.589, 1.079, 5.594], [4.407, 1.05, 8.001], [8.372, 10.349, 1.172], [9.346, 3.798, 9.645], [3.823, 9.923, 3.997], [7.006, 4.424, 0.168], [9.244, 3.205, 6.371], [3.434, 8.761, 1.482], [7.588, 8.715, 6.788], [7.915, 7.003, 2.709], [2.009, 4.531, 8.582], [2.64, 7.397, 4.204], [9.447, 0.46, 6.984], [5.411, 0.99, 10.657], [8.397, 10.068, 4.255], [0.272, 2.106, 4.836], [8.043, 6.879, 9.621], [9.931, 0.662, 10.018], [9.342, 4.453, 1.485], [1.568, 3.501, 2.493], [1.547, 5.077, 5.587], [9.903, 8.706, 8.188], [4.146, 3.777, 1.411], [7.752, 2.378, 4.049], [6.32, 3.777, 6.08], [2.643, 1.15, 2.877], [5.151, 3.804, 8.891], [6.198, 0.246, 2.677], [1.19, 8.322, 0.06], [1.228, 9.374, 2.599], [1.857, 10.255, 8.552], [0.191, 5.721, 10.012], [7.625, 4.948, 8.026], [9.677, 4.807, 4.152], [10.417, 1.274, 1.96], [3.685, 3.209, 6.323], [5.765, 6.707, 7.997], [4.882, 2.119, 4.219], [8.253, 2.146, 0.667], [4.358, 8.986, 6.92], [0.097, 6.903, 2.366], [1.968, 7.473, 7.974], [3.535, 5.833, 7.053]], "Si": [[1.936, 9.361, 1.15], [8.47, 3.726, 0.372], [9.319, 0.921, 0.875], [2.868, 4.452, 2.159]]}}, "run_times": ["melt and quench on the learned potential PET-MAD-S 1.6 (with VASP's single points, to correct its pressure), 6 runs (99 to 102 atoms): 2,092 to 3,325 s each on 16 vCPUs (AMD EPYC, Intel Xeon).", "r²SCAN+rVV10 relaxation in VASP, 6 runs (99 to 102 atoms): 817 to 3,334 s each on 16 vCPUs (AMD EPYC, Intel Xeon).", "r²SCAN response to a field in VASP, 4 runs (99 to 102 atoms): 1,050 to 2,041 s each on 16 vCPUs (AMD EPYC, Intel Xeon).", "r²SCAN+rVV10 force constants in VASP, 4 runs (99 to 102 atoms): 1,388 to 1,708 s each on 16 vCPUs (AMD EPYC, Intel Xeon).", "r²SCAN+rVV10 elastic constants in VASP, 6 runs (99 to 102 atoms): 1,992 to 3,617 s each on 16 vCPUs (AMD EPYC, Intel Xeon).", "HSE06 levels in VASP, 4 runs (99 to 102 atoms): 247 to 384 s each on 16 vCPUs (AMD EPYC, Intel Xeon).", "r²SCAN optical spectrum in VASP, 4 runs (99 to 102 atoms): 1,294 to 1,955 s each on 16 vCPUs (AMD EPYC, Intel Xeon)."]}